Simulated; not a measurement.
{"formula": "CsSCN", "space_group": "Pnma", "property": "relaxed structure and ground state", "method": {"name": "AM05", "program": "VASP 6.6.1", "in_general": "The crystal is relaxed with density functional theory in VASP, a plane-wave PAW code, using AM05, a GGA functional, with spin. DFT starts from a learned potential's guess (PET-MAD or PET-OMat) where that lies near the starting structure, and from the starting structure too where the guess goes far. A few collinear magnetic orders are tried wherever a moment survives, and the relaxation keeps the starting symmetry unless such an order lowers it. All this is at 0 K, for perfectly ordered crystals, without zero-point energy, spin–orbit coupling, a Hubbard U or long-range dispersion forces. VASP gives the energies, forces and stresses, and our own optimiser moves the atoms and the cell, with the stress corrected for the finite cutoff."}, "values": {"volume_Å3_per_atom": 28.44, "density_g_per_cm3": 2.79, "band_gap_eV": 4.41, "least_direct_gap_eV": 4.44, "magnetic_order": "none"}, "structure": {"cell": {"a": 8.173, "b": 6.585, "c": 8.455}, "sites": [["Cs", "4c", 0.1903, 0.25, 0.0967], ["C", "4c", 0.1933, 0.25, 0.5512], ["N", "4c", 0.3044, 0.25, 0.4604], ["S", "4c", 0.0426, 0.25, 0.6779]], "relaxed_in": "AM05", "starting_structure": "a calculated one from the Materials Project", "before_relaxation": {"space_group": "Pnma", "cell": {"a": 8.129, "b": 6.44, "c": 8.51}, "sites": [["Cs", "4c", 0.1805, 0.25, 0.1048], ["C", "4c", 0.1735, 0.25, 0.5589], ["N", "4c", 0.285, 0.25, 0.4678], ["S", "4c", 0.0241, 0.25, 0.6874]]}}, "notes_on_the_results": {"notes": ["Relaxed CsSCN: space group Pnma, 16 atoms in the primitive cell, 28.44 Å³ per atom, 2.79 g/cm³", "Neighbours: Cs has 4 N (1 at 3.19, 1 at 3.21 and 2 at 3.49 Å), 2 C at 3.45 Å and 2 S at 3.70 and 3.74 Å [1 more C at 3.84 Å]. C has 1 N at 1.19 Å, 1 S at 1.63 Å (N–C–S 179°) and 2 Cs at 3.45 Å. N has 1 C at 1.19 Å and 4 Cs (1 at 3.19, 1 at 3.21 and 2 at 3.49 Å). S has 1 C at 1.63 Å and 2 Cs at 3.70 and 3.74 Å.", "Elemental C couldn't be calculated in AM05, so there is no formation energy.", "Elemental S couldn't be calculated in AM05, so there is no formation energy.", "Magnetism: no moments survive from a start with parallel spins.", "Band gap (AM05): 4.41 eV, indirect, from the zone-boundary point k = (0, 0.5, 0.5) to Γ. The least direct gap is 4.44 eV, at Γ. Here k is in the reciprocal axes of the conventional cell."]}, "run_times": {"this_calculation": ["VASP, AM05 single point, 2 runs (16 atoms): 43 s (3×3×3 k-mesh, spin-polarised, light settings) and 52 s (54 k-points) on 32 vCPUs.", "The learned potential PET-OMat, finite-difference Hessian to precondition DFT's relaxation (16 atoms): 10 s on 4 vCPUs (Intel Xeon).", "VASP, AM05 relaxation (16 atoms, 3×3×3 k-mesh, 6 steps): 3.0 min on 32 vCPUs (AMD EPYC).", "VASP, AM05 single point with band energies (16 atoms, 24 k-points, bands at 87 k-points): 2.4 min on 32 vCPUs (AMD EPYC).", "Together these used 3.7 vCPU-hours."]}}